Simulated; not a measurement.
{"subject": "Diffusion of S along the Σ7 (0001) twist boundary of Ru (hcp)", "series": ["Solutes and the host's own atoms diffusing along the Σ7 (0001) twist boundary of Ru (hcp), in which the moving element changes", "Diffusion of S along grain boundaries of Ru (hcp), in which the boundary changes", "Diffusion of S along the Σ7 (0001) twist boundary of metals, in which the host changes"], "method": "Plane-wave PAW r²SCAN, at a cutoff of 450 eV, with no spin–orbit coupling, zero-point energy, tunnelling or entropy. The periodic cell has 252 sites and one defect, 12.4 Å from its images. Its size is fixed, as are the atoms at its second boundary, 12.9 Å away. The perfect crystal's cell has 96 sites, and meshes that are about as dense. A learned potential proposed the defect's forms and the hops between them, some of several atoms at once, within about 4.5 Å of the boundary. An optimiser of ours then relaxed on r²SCAN's forces the forms that might be lowest, and the forms and saddles of the lowest routes, aiming at 0.03 eV/Å, on 4 k-points and with a Gaussian smearing of 0.25 eV. Those runs had no spin. It passed by those of the host's hops that the potential, corrected by the case's DFT results, put about 0.3 eV or more under their route's top. Hops in which atoms pass from site to site in a ring round the cell were left out. Each relaxed hop was traced from end to end, in steps that move no atom by more than about 1 Å, so a short one may have no points but its ends and its top. No frequencies were calculated. Each energy is a single point on 20 k-points, with a search for lower electronic states, extrapolated from a smearing of 0.15 eV. There the program solves a few k-points and interpolates to the rest, and the search's trials take a coarser mesh. The other methods are such single points on r²SCAN's deciding structures, on 20 k-points, scaled to their own volume of Ru: PBEsol (360 eV, lengths × 0.9954) and RPBE (360 eV, lengths × 1.0116). Lengths, charges and moments are r²SCAN's. A route is a chain of hops that carries S on without end, at least partly along the named direction, and its migration barrier is its highest point over that defect's lowest form. A guest and its vacancy or extra atom travel together, within about half the cell's width, so routes on which they part are left out. Each activation energy counts from the lowest state in its own cell, so where the boundary binds the mover it can have a higher one than the crystal and still carry more. An activation energy adds the cost of forming that defect from the lowest state of S in the same cell, with the host's atoms taken from or given to the perfect crystal.", "known_errors": "In random cases without a gap, a second search, twice as hard and on another potential, changed the easiest direction's value by 0.03 eV on average (2% of the mean value), and by over 0.1 eV in 4 of 32, and the other direction's by 0.02 eV on average (1% of the mean value), and by over 0.1 eV in 3 of 32. In tests, mostly of metals' grain boundaries, a new search in a cell of about twice the area changed the easiest direction's value by 0.15 eV on average (8% of the mean value), and by over 0.1 eV in 7 of 12, and the other direction's by 0.13 eV on average (6% of the mean value), and by over 0.1 eV in 3 of 11. One ordered boundary or interface at 0 K isn't a real one, which is more disordered and has many routes.", "lab_check": "This sort missed its lab check, of activation energies in metals. Differences between guests in one metal were off by 0.41 eV, or 148% of their measured size. Differences between metals' self-diffusion were off by 0.50 eV, or 54% of their measured size. Most guests' measurements are of the triple product, which includes segregation, and were compared with the route's top over the guest in the perfect crystal. The median of three of our higher-energy boundaries stood for a polycrystal. Each was taken in its easiest direction, though a real polycrystal needs the harder ones too.", "clean_boundary": {"method": "r²SCAN", "crystal": "hcp", "sigma": 7, "disorientation_deg": 21.79, "energy_J_m2": 1.159, "excess_volume_A": 0.14, "work_of_separation_J_m2": 4.52, "roomiest_hole_radius_A": 1.98, "roomiest_hole_radius_in_the_bulk_A": 1.89, "repeat_in_coincidence_cells": 1, "found_by": "A search of 5,149 trials on interatomic potentials, ranked by the learned PET-MAD, varied the grains' slide, the boundary's number of atoms and its repeat, at the crystal's composition. r²SCAN relaxed the lowest candidates, and this is the lowest of those that ended soundly, or the simplest that ties with it. Another form lies within 3% of its energy."}, "in_the_perfect_crystal": [{"defect": "S on a site", "searched": {"PET-MAD": {"starts": 5, "forms": 1}, "r²SCAN": {"forms": 1}}, "forms": [{"form": "A", "S": {"neighbours_A": {"Ru": [2.36, 2.36, 2.52, 2.52, 2.56, 2.56, 2.81, 2.81, 2.95]}, "next_atom_beyond_those_A": 2.99, "Voronoi_volume_A3": 13.7, "from_the_nearest_Ru_site_A": 0.48, "Bader_charge_e": -0.56}, "over_the_lowest_form_eV": {"r²SCAN": 0.0}}], "lowest_form_over_the_lowest_state_of_S_here_eV": {"r²SCAN": 0.0, "PBEsol": 0.0, "RPBE": 0.0}}, {"defect": "S in place of Ru, with one Ru vacancy", "searched": {"PET-MAD": {"starts": 40, "forms": 14, "paths": 136}, "r²SCAN": {"forms": 2, "paths": 1, "further_tops_looked_at": 6}}, "forms": [{"form": "A", "S": {"neighbours_A": {"Ru": [2.31, 2.31, 2.31, 2.31]}, "next_atom_beyond_those_A": 3.04, "Voronoi_volume_A3": 16.5, "from_the_nearest_Ru_site_A": 1.32, "Bader_charge_e": -0.5}, "emptiest_Ru_site_before_it_was_emptied": {"neighbours_A": {"Ru": [2.64, 2.64, 2.64, 2.64, 2.64, 2.64, 2.7, 2.7, 2.7, 2.7, 2.7, 2.7]}, "next_atom_beyond_those_A": 3.78, "Voronoi_volume_A3": 13.5}, "nearest_atom_to_that_site_now_A": 1.32, "S_to_that_A": 1.32, "over_the_lowest_form_eV": {"r²SCAN": 0.0}}, {"form": "B", "S": {"neighbours_A": {"Ru": [2.24, 2.27, 2.27, 2.59, 2.89, 2.89, 2.9, 2.9]}, "next_atom_beyond_those_A": 3.5, "Voronoi_volume_A3": 16.3, "from_the_nearest_Ru_site_A": 1.36, "Bader_charge_e": -0.49}, "emptiest_Ru_site_before_it_was_emptied": {"neighbours_A": {"Ru": [2.64, 2.64, 2.64, 2.64, 2.64, 2.64, 2.7, 2.7, 2.7, 2.7, 2.7, 2.7]}, "next_atom_beyond_those_A": 3.78, "Voronoi_volume_A3": 13.5}, "nearest_atom_to_that_site_now_A": 1.36, "S_to_that_A": 1.36, "over_the_lowest_form_eV": {"r²SCAN": 0.03}}], "lowest_form_over_the_lowest_state_of_S_here_eV": {"r²SCAN": 1.75, "PBEsol": 2.05, "RPBE": 1.69}, "main_hops": [{"hop": 1, "between_forms": ["A", "B"], "atoms_that_move_A": [["Ru", 2.58], ["S", 1.38]], "S_at_the_top": {"neighbours_A": {"Ru": [2.24, 2.34, 2.37, 2.37, 2.38]}, "next_atom_beyond_those_A": 2.7, "Voronoi_volume_A3": 12.3, "Bader_charge_e": -0.58}, "top_over_its_two_ends_eV": {"r²SCAN": [1.63, 1.6]}, "top_over_the_lowest_form_eV": {"r²SCAN": 1.63}}], "lowest_route_in_any_direction": {"hops_in_a_repeat": 4, "repeat_A": 4.26, "highest_hop": 1, "migration_barrier_eV": {"r²SCAN": 1.63, "PBEsol": 1.6, "RPBE": 1.5}}}, {"defect": "S as an interstitial, or on a site beside an interstitial Ru atom", "searched": {"PET-MAD": {"starts": 57, "forms": 5, "paths": 52}, "r²SCAN": {"forms": 2, "paths": 1}}, "forms": [{"form": "A", "S": {"neighbours_A": {"Ru": [2.12, 2.12, 2.13, 2.13, 2.13, 2.13]}, "next_atom_beyond_those_A": 3.34, "Voronoi_volume_A3": 9.6, "from_the_nearest_Ru_site_A": 1.89, "Bader_charge_e": -0.52}, "over_the_lowest_form_eV": {"r²SCAN": 0.0}}, {"form": "B", "S": {"neighbours_A": {"Ru": [2.03, 2.06, 2.06, 2.07]}, "next_atom_beyond_those_A": 2.79, "Voronoi_volume_A3": 11.5, "from_the_nearest_Ru_site_A": 1.49, "Bader_charge_e": -0.34}, "over_the_lowest_form_eV": {"r²SCAN": 0.59}}], "lowest_form_over_the_lowest_state_of_S_here_eV": {"r²SCAN": 2.09, "PBEsol": 2.24, "RPBE": 1.91}, "main_hops": [{"hop": 1, "between_forms": ["A", "B"], "atoms_that_move_A": [["S", 1.62]], "S_at_the_top": {"neighbours_A": {"Ru": [2.02, 2.02, 2.03]}, "next_atom_beyond_those_A": 2.31, "Voronoi_volume_A3": 10.7, "Bader_charge_e": -0.44}, "top_over_its_two_ends_eV": {"r²SCAN": [0.9, 0.31]}, "top_over_the_lowest_form_eV": {"r²SCAN": 0.9}}], "lowest_route_in_any_direction": {"hops_in_a_repeat": 2, "repeat_A": 2.7, "highest_hop": 1, "migration_barrier_eV": {"r²SCAN": 0.9, "PBEsol": 0.99, "RPBE": 0.86}}}], "at_the_boundary": [{"defect": "S on a site", "searched": {"PET-MAD": {"starts": 22, "forms": 6}, "r²SCAN": {"forms": 1}}, "forms": [{"form": "A", "S": {"height_A": 1.28, "neighbours_A": {"Ru": [2.31, 2.34, 2.34, 2.38, 2.4]}, "next_atom_beyond_those_A": 2.81, "Voronoi_volume_A3": 13.3, "from_the_nearest_Ru_site_A": 0.44, "Bader_charge_e": -0.56}, "over_the_lowest_form_eV": {"r²SCAN": 0.0}}], "lowest_form_over_the_lowest_state_of_S_here_eV": {"r²SCAN": 0.0, "PBEsol": 0.0, "RPBE": 0.0}}, {"defect": "S in place of Ru, with one Ru vacancy", "searched": {"PET-MAD": {"starts": 192, "forms": 165, "paths": 447}, "r²SCAN": {"forms": 15, "paths": 11, "further_tops_looked_at": 9}}, "forms": [{"form": "A", "S": {"height_A": 0.89, "neighbours_A": {"Ru": [2.32, 2.33, 2.36, 2.4, 2.44]}, "next_atom_beyond_those_A": 3.1, "Voronoi_volume_A3": 15.9, "from_the_nearest_Ru_site_A": 1.23, "Bader_charge_e": -0.56}, "emptiest_Ru_site_before_it_was_emptied": {"height_A": 1.19, "neighbours_A": {"Ru": [2.48, 2.58, 2.58, 2.63, 2.63, 2.65, 2.73, 2.75, 2.75, 2.75]}, "next_atom_beyond_those_A": 3.11, "Voronoi_volume_A3": 14.1}, "nearest_atom_to_that_site_now_A": 1.59, "S_to_that_A": 1.59, "over_the_lowest_form_eV": {"r²SCAN": 0.0}}, {"form": "B", "S": {"height_A": 0.86, "neighbours_A": {"Ru": [2.32, 2.41, 2.42, 2.49, 2.57, 2.79]}, "next_atom_beyond_those_A": 2.95, "Voronoi_volume_A3": 16.0, "from_the_nearest_Ru_site_A": 0.77, "Bader_charge_e": -0.56}, "emptiest_Ru_site_before_it_was_emptied": {"height_A": 1.16, "neighbours_A": {"Ru": [2.6, 2.61, 2.62, 2.63, 2.65, 2.7, 2.7, 2.72, 2.73, 2.74, 2.75]}, "next_atom_beyond_those_A": 3.11, "Voronoi_volume_A3": 14.0}, "nearest_atom_to_that_site_now_A": 2.01, "S_to_that_A": 2.01, "over_the_lowest_form_eV": {"r²SCAN": 0.79}}, {"form": "C", "S": {"height_A": 0.01, "neighbours_A": {"Ru": [2.23, 2.23, 2.34, 2.49]}, "next_atom_beyond_those_A": 2.77, "Voronoi_volume_A3": 16.5, "from_the_nearest_Ru_site_A": 1.35, "Bader_charge_e": -0.54}, "emptiest_Ru_site_before_it_was_emptied": {"height_A": 1.16, "neighbours_A": {"Ru": [2.6, 2.61, 2.62, 2.63, 2.65, 2.7, 2.7, 2.72, 2.73, 2.74, 2.75]}, "next_atom_beyond_those_A": 3.11, "Voronoi_volume_A3": 14.0}, "nearest_atom_to_that_site_now_A": 1.43, "S_to_that_A": 1.43, "over_the_lowest_form_eV": {"r²SCAN": 1.01}}], "lowest_form_over_the_lowest_state_of_S_here_eV": {"r²SCAN": 1.15, "PBEsol": 1.39, "RPBE": 1.1}, "main_hops": [{"hop": 1, "between_forms": ["C", "B"], "atoms_that_move_A": [["Ru", 2.64], ["S", 1.09]], "S_at_the_top": {"height_A": 1.33, "neighbours_A": {"Ru": [2.26, 2.32, 2.36, 2.39, 2.49, 2.5, 2.75, 2.85, 2.87]}, "next_atom_beyond_those_A": 3.19, "Voronoi_volume_A3": 12.6, "Bader_charge_e": -0.6}, "top_over_its_two_ends_eV": {"r²SCAN": [1.26, 1.48]}, "top_over_the_lowest_form_eV": {"r²SCAN": 2.27}}, {"hop": 2, "between_forms": ["one that isn't listed", "one that isn't listed"], "atoms_that_move_A": [["Ru", 2.64]], "Ru_at_the_top": {"height_A": 0.92, "neighbours_A": {"Ru": [2.47, 2.47, 2.54, 2.55, 2.57, 2.7, 2.99, 3.03]}, "next_atom_beyond_those_A": 3.45, "Voronoi_volume_A3": 17.1, "Bader_charge_e": 0.03, "moment_muB": 0.46}, "top_over_the_lowest_form_eV": {"r²SCAN": 2.3}}], "lowest_route_along_[3-1-20]": {"hops_in_a_repeat": 17, "repeat_A": {"[3-1-20]": 6.2, "[-15-40]": 3.58}, "highest_hop": 2, "migration_barrier_eV": {"r²SCAN": 2.3, "PBEsol": 2.35, "RPBE": 2.15}}, "lowest_route_along_[-15-40]": {"hops_in_a_repeat": 17, "repeat_A": {"[3-1-20]": 6.2, "[-15-40]": 3.58}, "highest_hop": 2, "migration_barrier_eV": {"r²SCAN": 2.3, "PBEsol": 2.35, "RPBE": 2.15}}}, {"defect": "S as an interstitial, or on a site beside an interstitial Ru atom", "searched": {"PET-MAD": {"starts": 126, "forms": 40, "paths": 199}, "r²SCAN": {"forms": 6, "paths": 5, "further_tops_looked_at": 9}}, "forms": [{"form": "A", "S": {"height_A": 0.0, "neighbours_A": {"Ru": [2.12, 2.12, 2.19, 2.19, 2.23, 2.23]}, "next_atom_beyond_those_A": 3.22, "Voronoi_volume_A3": 10.6, "from_the_nearest_Ru_site_A": 1.71, "Bader_charge_e": -0.53}, "over_the_lowest_form_eV": {"r²SCAN": 0.0}}, {"form": "B", "S": {"height_A": 1.81, "neighbours_A": {"Ru": [2.08, 2.13, 2.15, 2.17, 2.2, 2.45]}, "next_atom_beyond_those_A": 2.98, "Voronoi_volume_A3": 10.5, "from_the_nearest_Ru_site_A": 1.46, "Bader_charge_e": -0.52}, "over_the_lowest_form_eV": {"r²SCAN": 1.78}}, {"form": "C", "S": {"height_A": 1.43, "neighbours_A": {"Ru": [2.11, 2.12, 2.14, 2.15]}, "next_atom_beyond_those_A": 2.91, "Voronoi_volume_A3": 12.5, "from_the_nearest_Ru_site_A": 1.34, "Bader_charge_e": -0.42}, "host_atoms_well_off_their_sites": 1, "over_the_lowest_form_eV": {"r²SCAN": 1.84}}], "lowest_form_over_the_lowest_state_of_S_here_eV": {"r²SCAN": 0.56, "PBEsol": 0.67, "RPBE": 0.48}, "main_hops": [{"hop": 1, "between_forms": ["B", "one that isn't listed"], "atoms_that_move_A": [["S", 2.65]], "S_at_the_top": {"height_A": 1.56, "neighbours_A": {"Ru": [2.08, 2.12, 2.12]}, "next_atom_beyond_those_A": 2.39, "Voronoi_volume_A3": 11.6, "Bader_charge_e": -0.51}, "top_over_the_lowest_form_eV": {"r²SCAN": 2.14}}, {"hop": 2, "between_forms": ["B", "C"], "atoms_that_move_A": [["S", 1.71], ["Ru", 0.82]], "S_at_the_top": {"height_A": 1.52, "neighbours_A": {"Ru": [2.05, 2.08, 2.11, 2.24]}, "next_atom_beyond_those_A": 2.59, "Voronoi_volume_A3": 11.5, "Bader_charge_e": -0.46}, "top_over_its_two_ends_eV": {"r²SCAN": [0.4, 0.33]}, "top_over_the_lowest_form_eV": {"r²SCAN": 2.18}}], "lowest_route_along_[3-1-20]": {"hops_in_a_repeat": 5, "repeat_A": {"[3-1-20]": 6.2, "[-15-40]": 3.58}, "highest_hop": 2, "migration_barrier_eV": {"r²SCAN": 2.18, "PBEsol": 2.26, "RPBE": 2.04}}, "lowest_route_along_[-15-40]": {"hops_in_a_repeat": 5, "repeat_A": {"[3-1-20]": 6.2, "[-15-40]": 3.58}, "highest_hop": 2, "migration_barrier_eV": {"r²SCAN": 2.18, "PBEsol": 2.26, "RPBE": 2.04}}}], "result": {"in the perfect crystal": {"carried_in_r²SCAN_by": "S as an interstitial, or on a site beside an interstitial Ru atom", "activation_energy_eV": {"r²SCAN": 2.99, "PBEsol": 3.23, "RPBE": 2.76}}, "along [3-1-20]": {"carried_in_r²SCAN_by": "S as an interstitial, or on a site beside an interstitial Ru atom", "activation_energy_eV": {"r²SCAN": 2.74, "PBEsol": 2.93, "RPBE": 2.52}}, "along [-15-40]": {"carried_in_r²SCAN_by": "S as an interstitial, or on a site beside an interstitial Ru atom", "activation_energy_eV": {"r²SCAN": 2.74, "PBEsol": 2.93, "RPBE": 2.52}}, "segregation_energy_eV_negative_if_bound": {"r²SCAN": -1.48, "PBEsol": -1.46, "RPBE": -1.35}, "easiest_top_over_the_lowest_state_in_the_perfect_crystal_eV": {"r²SCAN": 1.26, "PBEsol": 1.47, "RPBE": 1.17}, "easiest_direction_less_the_perfect_crystal_eV": {"r²SCAN": -0.25, "PBEsol": -0.3, "RPBE": -0.24}, "agreement": "The methods agree on the sign. In r²SCAN, PBEsol and RPBE the activation energy is lower along the boundary. They span 0.06 eV, or 20% of the largest.", "with_the_segregation_energy_counted": {"about": "That difference plus the segregation energy is the change in the activation energy of the flux of S, while it's dilute and in equilibrium with the perfect crystal. A strongly bound one soon fills its sites, and then gains less.", "easiest_direction_less_the_perfect_crystal_eV": {"r²SCAN": -1.73, "PBEsol": -1.77, "RPBE": -1.59}, "agreement": "The methods agree on the sign. In r²SCAN, PBEsol and RPBE that flux has a lower activation energy along the boundary. They span 0.18 eV, or 10% of the largest."}, "log10_rates": {"about": "The common logarithm of (kT/h) exp(−E/kT), per second, with that activation energy as E. The prefactor is assumed, and entropies and correlation are left out, so it may be off by a few powers of ten.", "at_100_C": {"easiest direction": {"r²SCAN": -24.1, "PBEsol": -26.7, "RPBE": -21.1, "spread": 5.6}, "perfect crystal": {"r²SCAN": -27.5, "PBEsol": -30.7, "RPBE": -24.4, "spread": 6.3}}, "at_400_C": {"easiest direction": {"r²SCAN": -7.4, "PBEsol": -8.8, "RPBE": -5.7, "spread": 3.1}, "perfect crystal": {"r²SCAN": -9.2, "PBEsol": -11.0, "RPBE": -7.5, "spread": 3.5}}}}, "structures": {"of": "S as an interstitial, or on a site beside an interstitial Ru atom, at the boundary, relaxed in r²SCAN", "cell_A": [[12.3917, 0.0, 0.0], [-6.1959, 10.7316, 0.0], [0.0, 0.0, 25.8435]], "boundary_at_z_A": 12.92, "symbols": "Ru Ru Ru Ru Ru Ru Ru Ru Ru Ru Ru Ru Ru Ru Ru Ru Ru Ru Ru Ru Ru Ru Ru Ru Ru Ru Ru Ru Ru Ru Ru Ru Ru Ru Ru Ru Ru Ru Ru Ru Ru Ru Ru Ru Ru Ru Ru Ru Ru Ru Ru Ru Ru Ru Ru Ru Ru Ru Ru Ru Ru Ru Ru Ru Ru Ru Ru Ru Ru Ru Ru Ru Ru Ru Ru Ru Ru Ru Ru Ru Ru Ru Ru Ru Ru Ru Ru Ru Ru Ru Ru Ru Ru Ru Ru Ru Ru Ru Ru Ru Ru Ru Ru Ru Ru Ru Ru Ru Ru Ru Ru Ru Ru Ru Ru Ru Ru Ru Ru Ru Ru Ru Ru Ru Ru Ru Ru Ru Ru Ru Ru Ru Ru Ru Ru Ru Ru Ru Ru Ru Ru Ru Ru Ru Ru Ru Ru Ru Ru Ru Ru Ru Ru Ru Ru Ru Ru Ru Ru Ru Ru Ru Ru Ru Ru Ru Ru Ru Ru Ru Ru Ru Ru Ru Ru Ru Ru Ru Ru Ru Ru Ru Ru Ru Ru Ru Ru Ru Ru Ru Ru Ru Ru Ru Ru Ru Ru Ru Ru Ru Ru Ru Ru Ru Ru Ru Ru Ru Ru Ru Ru Ru Ru Ru Ru Ru Ru Ru Ru Ru Ru Ru Ru Ru Ru Ru Ru Ru Ru Ru Ru Ru Ru Ru Ru Ru Ru Ru Ru Ru Ru Ru Ru Ru Ru Ru Ru Ru Ru Ru Ru Ru S", "lowest_form_A": [[2.06, 3.58, 1.09], [-0.6, 4.1, 1.16], [-2.34, 2.05, 1.16], [-3.25, 4.58, 1.16], [0.36, 1.55, 1.19], [1.16, 6.06, 1.19], [4.67, 3.12, 1.19], [-4.67, 3.12, 24.66], [-0.36, 1.55, 24.66], [-1.16, 6.06, 24.66], [2.34, 2.05, 24.69], [3.25, 4.58, 24.69], [0.6, 4.1, 24.69], [-2.06, 3.58, 24.75], [8.26, 7.15, 1.09], [5.6, 7.68, 1.16], [3.85, 5.62, 1.16], [2.94, 8.16, 1.16], [6.56, 5.12, 1.19], [7.35, 9.64, 1.19], [10.87, 6.7, 1.19], [1.52, 6.7, 24.66], [5.83, 5.12, 24.66], [5.04, 9.64, 24.66], [8.54, 5.62, 24.69], [9.45, 8.16, 24.69], [6.8, 7.68, 24.69], [4.13, 7.15, 24.75], [2.06, 10.73, 1.09], [-0.6, 11.26, 1.16], [-2.34, 9.2, 1.16], [-3.25, 11.74, 1.16], [0.36, 8.7, 1.19], [1.16, 13.22, 1.19], [4.67, 10.27, 1.19], [-4.67, 10.27, 24.66], [-0.36, 8.7, 24.66], [-1.16, 13.22, 24.66], [2.34, 9.2, 24.69], [3.25, 11.74, 24.69], [0.6, 11.26, 24.69], [-2.06, 10.73, 24.75], [-4.7, 4.09, 3.25], [-1.16, 1.06, 3.25], [-0.31, 5.64, 3.25], [3.24, 2.57, 3.25], [0.6, 3.09, 3.25], [2.38, 5.12, 3.25], [-2.06, 3.59, 3.29], [2.08, 3.61, 5.35], [-2.35, 2.08, 5.37], [-0.58, 4.12, 5.37], [-3.23, 4.63, 5.37], [0.32, 1.57, 5.38], [1.19, 6.16, 5.38], [4.74, 3.11, 5.38], [-0.28, 5.68, 7.52], [-1.17, 1.07, 7.49], [-4.69, 4.13, 7.52], [2.39, 5.16, 7.53], [0.61, 3.14, 7.52], [3.28, 2.62, 7.52], [-2.04, 3.62, 7.54], [2.1, 3.64, 9.6], [-3.2, 4.66, 9.65], [-0.57, 4.16, 9.65], [-2.34, 2.1, 9.65], [4.75, 3.16, 9.64], [1.21, 6.18, 9.67], [0.29, 1.64, 9.58], [-0.32, 5.71, 11.72], [-1.13, 1.18, 11.72], [-4.64, 4.12, 11.72], [0.58, 3.16, 11.75], [2.37, 5.16, 11.75], [3.33, 2.67, 11.78], [-2.02, 3.62, 11.83], [2.05, 3.52, 14.02], [-2.4, 5.06, 14.08], [-3.29, 2.51, 14.09], [-0.65, 2.97, 14.06], [4.63, 3.94, 14.1], [0.33, 5.52, 14.11], [1.12, 1.07, 14.18], [-0.36, 1.48, 16.2], [-1.2, 6.04, 16.18], [-4.75, 3.02, 16.18], [3.21, 4.55, 16.18], [0.56, 4.01, 16.19], [2.34, 2.0, 16.2], [-2.09, 3.52, 16.22], [2.04, 3.53, 18.29], [-3.27, 2.51, 18.32], [-0.62, 3.02, 18.31], [-2.39, 5.06, 18.31], [1.15, 0.98, 18.33], [0.28, 5.57, 18.32], [4.69, 4.03, 18.32], [-1.19, 6.09, 20.46], [-0.32, 1.51, 20.46], [-4.73, 3.04, 20.46], [3.23, 4.57, 20.47], [0.57, 4.06, 20.47], [2.34, 2.02, 20.47], [-2.08, 3.55, 20.49], [2.06, 3.56, 22.55], [-3.25, 2.54, 22.6], [-0.6, 3.06, 22.59], [-2.38, 5.09, 22.59], [0.31, 5.6, 22.59], [1.16, 1.02, 22.59], [4.7, 4.06, 22.6], [1.49, 7.66, 3.25], [5.03, 4.63, 3.25], [5.89, 9.21, 3.25], [9.44, 6.14, 3.25], [6.8, 6.67, 3.25], [8.57, 8.7, 3.25], [4.14, 7.17, 3.29], [8.28, 7.18, 5.36], [3.85, 5.65, 5.37], [5.62, 7.69, 5.37], [2.97, 8.21, 5.37], [6.51, 5.14, 5.38], [7.39, 9.73, 5.37], [10.93, 6.68, 5.38], [5.92, 9.25, 7.51], [5.05, 4.66, 7.52], [1.51, 7.71, 7.52], [8.59, 8.73, 7.51], [6.81, 6.69, 7.51], [9.47, 6.18, 7.53], [4.16, 7.2, 7.55], [8.29, 7.2, 9.59], [3.0, 8.24, 9.65], [5.64, 7.71, 9.64], [3.86, 5.68, 9.67], [10.94, 6.73, 9.64], [7.42, 9.77, 9.6], [6.54, 5.17, 9.65], [5.83, 9.22, 11.67], [5.09, 4.76, 11.75], [1.57, 7.69, 11.73], [6.82, 6.68, 11.76], [8.71, 8.65, 11.65], [9.48, 6.21, 11.77], [4.17, 7.2, 11.82], [8.25, 7.04, 14.05], [3.75, 8.64, 14.09], [2.91, 6.1, 14.09], [5.55, 6.52, 14.07], [10.83, 7.51, 14.1], [6.26, 8.96, 14.3], [7.31, 4.58, 14.12], [5.84, 5.04, 16.2], [4.92, 9.66, 16.27], [1.45, 6.59, 16.18], [9.41, 8.09, 16.22], [6.76, 7.54, 16.26], [8.52, 5.56, 16.2], [4.1, 7.1, 16.24], [8.24, 7.1, 18.34], [2.92, 6.08, 18.32], [5.57, 6.58, 18.33], [3.79, 8.63, 18.33], [7.34, 4.55, 18.33], [6.46, 9.14, 18.34], [10.89, 7.6, 18.33], [5.0, 9.67, 20.47], [5.88, 5.08, 20.47], [1.46, 6.62, 20.46], [9.43, 8.14, 20.47], [6.77, 7.63, 20.48], [8.54, 5.59, 20.48], [4.11, 7.12, 20.5], [8.25, 7.14, 22.56], [2.95, 6.11, 22.6], [5.59, 6.64, 22.6], [3.82, 8.66, 22.6], [6.5, 9.18, 22.59], [7.36, 4.6, 22.6], [10.9, 7.63, 22.6], [-4.7, 11.24, 3.25], [-1.16, 8.21, 3.25], [-0.31, 12.79, 3.25], [3.24, 9.72, 3.25], [0.6, 10.24, 3.25], [2.38, 12.27, 3.25], [-2.06, 10.75, 3.29], [2.08, 10.76, 5.36], [-2.34, 9.23, 5.37], [-0.57, 11.27, 5.37], [-3.22, 11.79, 5.37], [0.32, 8.72, 5.38], [1.2, 13.31, 5.38], [4.73, 10.25, 5.38], [-0.27, 12.83, 7.51], [-1.14, 8.23, 7.52], [-4.69, 11.3, 7.5], [2.38, 12.31, 7.53], [0.62, 10.27, 7.53], [3.27, 9.76, 7.53], [-2.03, 10.78, 7.51], [2.1, 10.79, 9.62], [-3.15, 11.84, 9.58], [-0.56, 11.3, 9.65], [-2.3, 9.27, 9.63], [4.74, 10.3, 9.64], [1.21, 13.34, 9.66], [0.36, 8.75, 9.66], [-0.31, 12.85, 11.72], [-1.09, 8.33, 11.75], [-4.63, 11.56, 11.54], [0.61, 10.29, 11.76], [2.38, 12.32, 11.75], [3.3, 9.81, 11.78], [-1.98, 10.8, 11.8], [2.06, 10.67, 14.02], [-2.37, 12.22, 14.09], [-3.13, 9.59, 14.19], [-0.63, 10.14, 14.07], [4.62, 11.12, 14.12], [0.31, 12.69, 14.12], [1.09, 8.15, 14.12], [-0.36, 8.62, 16.2], [-1.21, 13.21, 16.19], [-4.75, 10.15, 16.24], [3.2, 11.71, 16.19], [0.56, 11.17, 16.2], [2.3, 9.14, 16.19], [-2.08, 10.68, 16.25], [2.04, 10.69, 18.3], [-3.27, 9.66, 18.33], [-0.61, 10.17, 18.32], [-2.39, 12.22, 18.33], [1.14, 8.13, 18.33], [0.27, 12.73, 18.32], [4.68, 11.2, 18.35], [-1.19, 13.25, 20.46], [-0.32, 8.66, 20.47], [-4.73, 10.2, 20.47], [3.22, 11.73, 20.47], [0.57, 11.21, 20.47], [2.34, 9.17, 20.48], [-2.08, 10.7, 20.49], [2.06, 10.72, 22.56], [-3.25, 9.69, 22.6], [-0.6, 10.22, 22.59], [-2.38, 12.24, 22.6], [0.31, 12.76, 22.59], [1.16, 8.18, 22.6], [4.7, 11.21, 22.6], [1.32, -0.76, 12.92]], "top_of_the_easiest_route_A": [[2.06, 3.58, 1.09], [-0.6, 4.1, 1.16], [-2.34, 2.05, 1.16], [-3.25, 4.58, 1.16], [0.36, 1.55, 1.19], [1.16, 6.06, 1.19], [4.67, 3.12, 1.19], [-4.67, 3.12, 24.66], [-0.36, 1.55, 24.66], [-1.16, 6.06, 24.66], [2.34, 2.05, 24.69], [3.25, 4.58, 24.69], [0.6, 4.1, 24.69], [-2.06, 3.58, 24.75], [8.26, 7.15, 1.09], [5.6, 7.68, 1.16], [3.85, 5.62, 1.16], [2.94, 8.16, 1.16], [6.56, 5.12, 1.19], [7.35, 9.64, 1.19], [10.87, 6.7, 1.19], [1.52, 6.7, 24.66], [5.83, 5.12, 24.66], [5.04, 9.64, 24.66], [8.54, 5.62, 24.69], [9.45, 8.16, 24.69], [6.8, 7.68, 24.69], [4.13, 7.15, 24.75], [2.06, 10.73, 1.09], [-0.6, 11.26, 1.16], [-2.34, 9.2, 1.16], [-3.25, 11.74, 1.16], [0.36, 8.7, 1.19], [1.16, 13.22, 1.19], [4.67, 10.27, 1.19], [-4.67, 10.27, 24.66], [-0.36, 8.7, 24.66], [-1.16, 13.22, 24.66], [2.34, 9.2, 24.69], [3.25, 11.74, 24.69], [0.6, 11.26, 24.69], [-2.06, 10.73, 24.75], [-4.72, 4.07, 3.24], [-1.17, 1.04, 3.24], [-0.32, 5.63, 3.25], [3.23, 2.55, 3.25], [0.59, 3.08, 3.25], [2.37, 5.11, 3.24], [-2.07, 3.58, 3.29], [2.07, 3.58, 5.35], [-2.37, 2.04, 5.36], [-0.6, 4.1, 5.36], [-3.26, 4.61, 5.36], [0.3, 1.53, 5.38], [1.19, 6.14, 5.36], [4.71, 3.07, 5.38], [-0.3, 5.71, 7.42], [-1.19, 1.03, 7.51], [-4.73, 4.09, 7.5], [2.34, 5.11, 7.53], [0.61, 3.05, 7.48], [3.23, 2.56, 7.54], [-2.12, 3.57, 7.48], [2.06, 3.55, 9.64], [-3.27, 4.59, 9.64], [-0.62, 4.15, 9.38], [-2.39, 2.08, 9.64], [4.72, 3.08, 9.63], [1.16, 6.12, 9.65], [0.32, 1.53, 9.64], [-0.36, 5.74, 11.76], [-1.18, 1.06, 11.73], [-4.86, 4.08, 11.66], [2.32, 5.09, 11.78], [3.5, 2.68, 11.83], [-2.46, 3.62, 12.14], [2.11, 3.62, 14.15], [-2.35, 5.15, 14.16], [-3.28, 2.48, 14.19], [-0.56, 3.02, 14.12], [4.7, 4.04, 14.13], [0.37, 5.61, 14.15], [1.16, 1.04, 14.2], [-0.31, 1.52, 16.22], [-1.15, 6.11, 16.23], [-4.71, 3.07, 16.21], [3.28, 4.61, 16.23], [0.6, 4.08, 16.22], [2.39, 2.03, 16.22], [-2.06, 3.56, 16.26], [2.08, 3.57, 18.31], [-3.24, 2.54, 18.33], [-0.58, 3.06, 18.34], [-2.35, 5.1, 18.33], [1.18, 1.01, 18.34], [0.32, 5.61, 18.34], [4.74, 4.07, 18.34], [-1.17, 6.12, 20.47], [-0.29, 1.52, 20.47], [-4.71, 3.06, 20.46], [3.25, 4.6, 20.48], [0.6, 4.08, 20.48], [2.37, 2.04, 20.47], [-2.06, 3.57, 20.49], [2.07, 3.57, 22.56], [-3.23, 2.55, 22.59], [-0.59, 3.07, 22.59], [-2.37, 5.1, 22.59], [0.32, 5.62, 22.6], [1.17, 1.03, 22.6], [4.71, 4.07, 22.6], [1.48, 7.66, 3.25], [5.02, 4.62, 3.25], [5.88, 9.2, 3.25], [9.43, 6.13, 3.24], [6.78, 6.66, 3.25], [8.56, 8.69, 3.25], [4.13, 7.16, 3.29], [8.25, 7.16, 5.35], [3.82, 5.63, 5.37], [5.59, 7.67, 5.37], [2.95, 8.18, 5.37], [6.49, 5.12, 5.38], [7.37, 9.71, 5.38], [10.89, 6.67, 5.36], [5.87, 9.2, 7.51], [5.0, 4.61, 7.51], [1.47, 7.67, 7.52], [8.55, 8.68, 7.52], [6.77, 6.66, 7.51], [9.43, 6.14, 7.51], [4.11, 7.16, 7.55], [8.24, 7.15, 9.6], [2.94, 8.18, 9.67], [5.58, 7.66, 9.65], [3.8, 5.63, 9.64], [10.87, 6.68, 9.64], [7.35, 9.66, 9.64], [6.48, 5.14, 9.61], [5.8, 9.19, 11.71], [5.01, 4.7, 11.69], [1.5, 7.59, 11.73], [6.78, 6.63, 11.76], [8.55, 8.61, 11.76], [9.39, 6.13, 11.74], [4.09, 7.14, 11.83], [8.26, 7.14, 14.03], [3.88, 8.68, 14.08], [2.96, 6.13, 14.1], [5.61, 6.6, 14.07], [10.89, 7.58, 14.12], [6.56, 9.19, 14.12], [7.39, 4.62, 14.12], [5.91, 5.1, 16.2], [5.04, 9.68, 16.2], [1.5, 6.65, 16.2], [9.45, 8.16, 16.19], [6.8, 7.64, 16.18], [8.57, 5.62, 16.21], [4.15, 7.15, 16.23], [8.27, 7.15, 18.3], [2.97, 6.13, 18.32], [5.62, 6.64, 18.31], [3.84, 8.67, 18.32], [7.38, 4.6, 18.34], [6.51, 9.18, 18.34], [10.92, 7.65, 18.33], [5.03, 9.69, 20.47], [5.9, 5.11, 20.47], [1.49, 6.64, 20.47], [9.45, 8.17, 20.48], [6.79, 7.66, 20.47], [8.56, 5.62, 20.48], [4.14, 7.15, 20.49], [8.26, 7.15, 22.56], [2.96, 6.12, 22.6], [5.61, 6.65, 22.6], [3.83, 8.68, 22.6], [6.51, 9.19, 22.6], [7.37, 4.61, 22.6], [10.91, 7.65, 22.6], [-4.71, 11.23, 3.25], [-1.18, 8.2, 3.25], [-0.32, 12.78, 3.25], [3.23, 9.71, 3.25], [0.59, 10.24, 3.25], [2.36, 12.26, 3.25], [-2.07, 10.74, 3.3], [2.06, 10.74, 5.36], [-2.37, 9.21, 5.37], [-0.6, 11.24, 5.38], [-3.25, 11.76, 5.39], [0.3, 8.7, 5.38], [1.17, 13.28, 5.39], [4.71, 10.23, 5.38], [-0.3, 12.77, 7.52], [-1.19, 8.2, 7.52], [-4.73, 11.24, 7.54], [2.36, 12.26, 7.53], [0.58, 10.22, 7.54], [3.23, 9.72, 7.53], [-2.08, 10.74, 7.56], [2.06, 10.74, 9.62], [-3.24, 11.76, 9.71], [-0.6, 11.22, 9.65], [-2.38, 9.2, 9.65], [4.69, 10.24, 9.65], [1.17, 13.26, 9.64], [0.3, 8.69, 9.66], [-0.31, 12.72, 11.69], [-1.19, 8.25, 11.72], [-4.68, 10.95, 11.77], [0.58, 10.2, 11.77], [2.31, 12.25, 11.79], [3.25, 9.75, 11.76], [-2.06, 10.69, 11.84], [2.08, 10.72, 14.04], [-2.33, 12.24, 14.1], [-3.25, 9.71, 14.08], [-0.59, 10.19, 14.08], [4.7, 11.19, 14.15], [0.37, 12.75, 14.12], [1.17, 8.21, 14.12], [-0.3, 8.68, 16.18], [-1.16, 13.26, 16.19], [-4.69, 10.19, 16.23], [3.26, 11.72, 16.24], [0.6, 11.22, 16.19], [2.38, 9.18, 16.19], [-2.06, 10.71, 16.23], [2.07, 10.71, 18.31], [-3.23, 9.69, 18.32], [-0.58, 10.21, 18.32], [-2.35, 12.25, 18.33], [1.19, 8.17, 18.33], [0.31, 12.76, 18.33], [4.73, 11.22, 18.35], [-1.17, 13.27, 20.46], [-0.29, 8.68, 20.46], [-4.71, 10.22, 20.47], [3.25, 11.74, 20.48], [0.6, 11.23, 20.48], [2.37, 9.19, 20.48], [-2.06, 10.72, 20.49], [2.07, 10.73, 22.56], [-3.23, 9.7, 22.6], [-0.59, 10.23, 22.59], [-2.37, 12.25, 22.6], [0.32, 12.77, 22.6], [1.17, 8.19, 22.6], [4.71, 11.22, 22.6], [1.13, 2.55, 12.12], [-0.52, 3.54, 11.4]]}, "run_times": ["search for forms and paths on the learned potential PET-MAD, 29 runs (95 to 253 atoms): 1 to 4,324 s each on 8 vCPUs (AMD EPYC, AMD EPYC 9755, Intel Xeon).", "search for forms and paths on the learned potential PET-MAD, 2 runs (251 to 253 atoms): 7,787 to 9,217 s each on 16 vCPUs (AMD EPYC 9755).", "force constants on the learned potential PET-MAD, from which DFT's optimiser starts, 18 runs (251 to 253 atoms): 105 to 545 s each on 8 vCPUs (AMD EPYC 9755).", "r²SCAN relaxations of forms, paths and saddles in the DFT code, 26 runs (251 to 253 atoms): 15 to 349 s each on one H100.", "r²SCAN single point, with a search for lower electronic states, in the DFT code, 11 runs (251 to 253 atoms): 83 to 122 s each on one H100.", "PBEsol stresses of the perfect crystal, for its lattice, in the DFT code (2 atoms): 13 s on 16 vCPUs (AMD EPYC).", "PBEsol single point, with a search for lower electronic states, in the DFT code, 7 runs (251 to 253 atoms): 41 to 49 s each on one H100.", "RPBE stresses of the perfect crystal, for its lattice, in the DFT code (2 atoms): 13 s on 16 vCPUs (AMD EPYC).", "RPBE single point, with a search for lower electronic states, in the DFT code, 7 runs (251 to 253 atoms): 44 to 51 s each on one H100.", "r²SCAN single point, with a search for lower electronic states, in the DFT code (252 atoms): 91 s on one H200.", "PBEsol single point, with a search for lower electronic states, in the DFT code (252 atoms): 43 s on one H200.", "RPBE single point, with a search for lower electronic states, in the DFT code (252 atoms): 50 s on one H200.", "r²SCAN relaxations of forms, paths and saddles in the DFT code, 9 runs (95 to 97 atoms): 192 to 871 s each on 8 vCPUs (AMD EPYC, AMD EPYC 9755, Intel Xeon 6975P-C).", "r²SCAN single point, with a search for lower electronic states, in the DFT code, 8 runs (95 to 97 atoms): 652 to 1,571 s each on 8 vCPUs (AMD EPYC, AMD EPYC 9755).", "PBEsol single point, with a search for lower electronic states, in the DFT code, 7 runs (95 to 97 atoms): 238 to 541 s each on 8 vCPUs (AMD EPYC, AMD EPYC 9755, Intel Xeon 6975P-C).", "RPBE single point, with a search for lower electronic states, in the DFT code, 7 runs (95 to 97 atoms): 251 to 551 s each on 8 vCPUs (AMD EPYC, AMD EPYC 9755, Intel Xeon)."]}